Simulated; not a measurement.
{"formula": "CaAuInAl", "space_group": "Amm2", "property": "optical response and colour of a metal", "method": {"name": "r²SCAN", "program": "dft", "known_error": "In our tests on 21 metals, its reflectance near 633 nm missed the measured one by 4 percentage points in the median, but by 19 to 28 in copper, TiN and AuAl₂, and in an earlier test by 38 in VN."}, "notes": ["The spectrum is that of independent particles, without local fields or spin–orbit coupling. The free electrons' damping isn't calculated, but taken as 0.1 eV. The transitions between bands are smeared by 0.1 eV, and their lifetimes, which would smooth peaks and dips, are left out.", "A reflectance is a flat surface's at normal incidence, and the colour is that of its mirror reflection in daylight. They and ε are means over polarisations. The film is free-standing and has that mean ε, and the sunlight is AM1.5G. The sphere is far smaller than the wavelength, and a value for a range is a mean over photon energy.", "r²SCAN puts the filled d bands of Au too high, so any transitions from them begin too low, in a true metal by some tenths of an eV.", "The lowest plasmon is taken as the first energy at which ε₁ rises through zero with an ε₂ under 2, or under 5 if that zero is sharp. The strongest peak of energy loss can lie far higher. Over 8 eV ε₁ often grazes zero, so the plasmon can be many eV wide, and another zero could have counted. Its energy hasn't been tested against measurement."], "structure": {"cell": {"a": 7.308, "b": 4.467, "c": 10.647}, "sites": [["Ca", "2a", 0, 0, 0], ["Ca", "2b", 0.5, 0, 0.1466], ["Au", "2a", 0, 0, 0.274], ["Au", "2b", 0.5, 0, 0.8467], ["In", "4c", 0.2978, 0, 0.445], ["Al", "4c", 0.1905, 0, 0.7195]], "relaxed_in": "r²SCAN", "starting_structure": "a calculated one from the Open Quantum Materials Database"}, "values": {"unscreened_plasma_energy_of_free_electrons_eV": 4.46, "least_unscreened_plasma_energy_over_polarisations_eV": 3.89, "polarisation_of_plasmon_and_onset": "along b", "lowest_plasmon_eV": 12.29, "interband_onset_eV": null, "reflectance_percent": {"450 nm": 60, "550 nm": 55, "633 nm": 56, "650 nm": 56}, "permittivity_at_633_nm": {"ε1": -0.86, "ε2": 24}, "interband_ε2": {"0.5 eV": 35, "0.75 eV": 30, "1 eV": 21, "1.25 eV": 20, "1.5 eV": 21, "2 eV": 23, "3 eV": 15, "5 eV": 4.5}, "plasmonic_quality_−ε1/ε2_at_633_nm": 0.04, "colour_CIELAB": {"L*": 80, "a*": 2, "b*": -3, "C*": 4}, "sunlight_absorbed_by_an_opaque_piece_percent": 41, "daylight_through_a_10_nm_film_percent": 20, "width_of_hyperbolic_range_eV": 0.0, "absorption_of_a_small_sphere_in_water_um2_per_um3": {"400 to 700 nm": 12, "700 to 1350 nm": 5.9}, "mean_interband_ε2_from_800_to_2500_nm": 25}, "ground_state": {"method": "r²SCAN", "program": "dft", "energy_above_hull_meV_per_atom": 37, "magnetic_order": "none"}, "notes_on_the_results": {"notes": ["The free electrons' plasma energy is 4.46 eV (4.3 along a, 5.1 along b and 3.9 along c). The plasmon is given for light polarised along b, where the crystal conducts best. That polarisation's ε₁ first rises through zero at 1.40 eV, but with an ε₂ of 11 that is too damped to count as a plasmon. The lowest zero that is sharp, or has little loss, is the plasmon at 12.29 eV.", "Up to 8 eV, the mean ε₂ of the transitions between bands has a local peak of 27 at 1.8 eV. For light polarised along b, the ε₂ of the transitions between bands is already over 1 at 0.3 eV, the lowest energy that is looked at, so no onset is given. A clear window, in which it stays under 1 just above the plasmon, is looked for only where the plasmon lies under 5 eV.", "At 633 nm, by axis, ε is −5.9 + 22i along a, 7.7 + 15i along b and −4.4 + 33i along c. Depending on the polarisation, it reflects 61% along a, 44% along b and 64% along c, a contrast of 20 points.", "The absorption of a small sphere of it in water has no strong, clear peak between 0.5 and 5 eV, but rises to 118 μm² per μm³ by 5 eV. The sphere's plasmon needs ε₁ near −3.5 and a small ε₂.", "From 1.68 eV to 2.70 eV, ε₁ is negative for one polarisation and positive for another, and that is the widest of several such stretches. But to count as hyperbolic it has to be larger in size than ε₂ in both, and no such range is 0.05 eV wide. Within that stretch it comes nearest at 2.36 eV, where ε is −1.4 + 18i along a, 6.4 + 19i along b and −8.4 + 25i along c."]}, "run_times": {"this_property": ["r²SCAN single point with independent-particle optics (8 atoms, 320 k-points, 80-point k-mesh for the optics, 106 bands, k·p interpolation between the k-points): 97 s on 4 vCPUs (Intel Xeon)."]}}